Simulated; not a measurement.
{"formula": "CoW2Cl10", "space_group": "Cc", "property": "Bader charges", "method": {"name": "r²SCAN+U+rVV10 (U = 2.3 eV on Co and 3 eV on W), with Bader's analysis of the density", "program": "our DFT code", "known_error": "In our tests on over 100 crystals, our DFT code's and VASP's mean charges of an element differed by 0.01 e in the median, and by about 0.3 e at most, in perchlorates, where our DFT code's match a calculation with all the electrons."}, "notes": ["Sites are numbered by element in the order of the structure's list, and are given only where an element's atoms differ by 0.05 e or more.", "A Bader charge is not an oxidation state: in a salt it's usually smaller, and in an alloy it also counts how the atoms share the space.", "Our own script averages the atoms' charges, and gives any maximum of the density on a bond between two like atoms of a non-metal or metalloid to those atoms.", "The values leave out spin–orbit coupling.", "The remaining notes are on the crystal's structure and ground state.", "The magnetic orders were compared without spin–orbit coupling, which is strong on W, and can change which is lowest.", "r²SCAN+U+rVV10 can choose the wrong magnetic order, or give one to a crystal that really has none.", "With a U, an order of the d orbitals can distort a crystal far more than it really does."], "caution": "The crystal's structure or ground state is in some doubt; see the notes after the results.", "values": {"mean_charges_e": {"Co": 1.26, "W": 2.08, "Cl": -0.54}, "charges_of_unlike_sites_e": {"W1": 2.35, "W2": 1.81, "Cl1": -0.51, "Cl2": -0.55, "Cl3": -0.61, "Cl4": -0.6, "Cl5": -0.43, "Cl6": -0.43, "Cl7": -0.6, "Cl8": -0.61, "Cl9": -0.55, "Cl10": -0.51}, "mean_basin_volumes_Å3": {"Co": 10.5, "W": 13.2, "Cl": 27.9}}, "structure": {"cell": {"a": 6.169, "b": 17.815, "c": 11.764, "beta": 101.45}, "sites": [["Co", "4a", 0, 0.0404, 0], ["W", "4a", 0.0034, 0.2452, 0.0012], ["W", "4a", 0.0045, 0.4516, 0.0019], ["Cl", "4a", 0.1123, 0.1524, 0.8833], ["Cl", "4a", 0.1165, 0.3452, 0.8838], ["Cl", "4a", 0.1359, 0.0466, 0.3784], ["Cl", "4a", 0.1365, 0.4533, 0.3837], ["Cl", "4a", 0.1605, 0.2486, 0.388], ["Cl", "4a", 0.3468, 0.2506, 0.1142], ["Cl", "4a", 0.3669, 0.045, 0.1197], ["Cl", "4a", 0.3739, 0.4533, 0.1253], ["Cl", "4a", 0.3921, 0.1549, 0.6192], ["Cl", "4a", 0.3931, 0.3473, 0.619]], "relaxed_in": "r²SCAN+U+rVV10 (U = 2.3 eV on Co and 3 eV on W)", "starting_structure": "a calculated one from the Materials Project"}, "ground_state": {"method": "r²SCAN+U+rVV10", "program": "our DFT code", "energy_above_hull_meV_per_atom": 18, "magnetic_order": "ferrimagnetic", "kind_of_order_is_decided_in_this_method": false}, "notes_on_the_results": {"notes": ["The remaining notes are on the crystal's structure and ground state.", "The crystal's relaxation moved far from the starting structure.", "The crystal's structure is within 0.1 Å of space group C2/c.", "The crystal's relaxation began in space group C2/c with 26 atoms in the primitive cell, and didn't keep that symmetry.", "The magnetic order is undecided, since the lowest states are too close to rank with confidence.", "The gap in r²SCAN+U+rVV10 may be too narrow, but a U on Mo or W can also open a gap in a crystal that is really a metal."]}, "run_times": {"this_property": ["Our DFT code, r²SCAN+U+rVV10 single point with Bader charges (26 atoms, 72 k-points, spin-polarised): 2.3 min on 16 vCPUs (AMD EPYC)."]}}